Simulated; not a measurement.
{"formula": "Ti3Cu3O", "space_group": "Fd-3m", "property": "barrier to an atom's migration", "of": {"atom": "Cu", "mechanism": "vacancy", "path": "the easiest"}, "method": {"name": "r²SCAN in a supercell, on paths from nudged elastic bands in the learned potential PET-OMat", "program": "The DFT code, with UPET 0.3.1 and ASE 3.30 for the paths", "known_error": "For vacancies in eight pure metals in our tests, plain r²SCAN missed measured barriers by 0.12 eV on average."}, "notes": ["The barrier is the least energy, above the lowest form of one isolated vacancy, at which the hops that were found join into an endless path. The energy to make the vacancy, its binding to other defects, and zero-point motion are left out.", "The supercell has 112 atoms and repeats every 11.2 Å, with the crystal's lattice held. The vacancy is neutral, since the crystal is a metal.", "The potential's own figures and the size corrections come from structures that the learned potential PET-OMat relaxed and DFT didn't. The potential was trained on PBE.", "Each energy has its own size correction, for the strain between the defect and its periodic copies, which the potential finds in a cell of 224 atoms.", "PET-OMat takes no spins as input, and learned mostly from parallel ones.", "An element's sites are numbered in the order in which the structure lists them.", "The search follows a limited number of forms and hops, and can miss a lower path.", "Fixed settings of the search for hops, unless a run says otherwise: BFGS relaxes the defect's forms to 0.015 eV/Å or for 150 steps, whichever comes first. Each hop is first relaxed halfway along, in up to 5 of the roomiest ways past the atoms in between. Only hops that may bear on a barrier, and a few more, get a band, by one of those ways. Another way gets one only if its middle lies below that band's top, so a lower way can be missed. A band starts with 5 to 9 images between its ends, and has springs of 1 eV/Å² and the improved tangent. FIRE moves it to 0.3 eV/Å or for 25 steps, and then, with its top image climbing and looser limits for the others, to 0.04 eV/Å or for 80 steps. A band that passes a resting place is split there. A top image that hasn't settled is then moved on its own, by BFGS. A hop is given up if its ends relax to other places, if over 0.12 eV/Å is left on its top image, or if an atom jumps over 2.2 Å between images. In a larger cell BFGS relaxes each form and saddle to 0.01 eV/Å or for 110 steps, with a saddle kept from moving along its band. Any band still running 120 minutes into the search is stopped, and so is any relaxation at 180 minutes.", "Fixed settings of DFT's correction of a hop: it takes up to 10 quasi-Newton steps, which start from the potential's force constants and move no atom over 0.2 Å. They end once the next is predicted to change the energy by under 0.02 eV, or 0.06 after the last that is allowed, and that change is added. A saddle whose first forces reach 0.15 eV/Å (rms) is also tested by a step off it, if any step is left.", "The remaining notes are on the crystal's structure and ground state.", "r²SCAN binds monovalent Cu in oxides too weakly against divalent Cu and the metal, by about 0.1 eV for each Cu atom in our test against measurement. So it makes Cu₂O unstable against CuO and Cu, though the real one is stable."], "caution": "The crystal's structure or ground state is in some doubt; see the notes after the results.", "values": {"barrier_eV": 0.56, "path_crosses_the_crystal": "in all three directions", "hops_calculated_in_DFT": [{"between": "Cu1 and Cu2", "length_Å": 2.42, "saddle_above_the_lowest_form_eV": 0.56}], "neighbours_of_the_moving_atom": {"at_the_limiting_saddle": "3 Ti at 2.49 to 2.70 Å, 2 O at 3.38 Å, 4 Cu at 2.40 to 2.78 Å and 3 more Cu at 2.93 to 3.35 Å", "nearest_other_atom_there": "Ti at 3.41 Å", "nearest_Ti_there_had_they_not_moved": "2.33 to 2.58 Å", "nearest_Ti_when_it_is_on_its_lattice_site": "6 at 2.64 to 2.89 Å"}, "size_correction_in_the_barrier_eV": 0.01, "by_the_learned_potential_alone": {"barrier_eV": 0.66, "energies_along_the_limiting_hop_without_size_correction_eV": [0.0, 0.15, 0.43, 0.65, 0.57, 0.41, 0.32], "limiting_hop_bows_by_Å": 0.1}}, "structure": {"origin_choice": 2, "cell": {"a": 11.167}, "sites": [["Ti", "48f", 0.4389, 0.125, 0.125], ["Cu", "16c", 0, 0, 0], ["Cu", "32e", 0.2087, 0.2087, 0.2087], ["O", "16d", 0.5, 0.5, 0.5]], "relaxed_in": "r²SCAN", "starting_structure": "a measured one from the Crystallography Open Database"}, "ground_state": {"method": "r²SCAN", "program": "dft", "energy_above_hull_meV_per_atom": 5, "magnetic_order": "ferromagnetic"}, "notes_on_the_results": {"notes": ["As the potential relaxes it, without DFT, the vacancy is lowest at Cu1. It is 0.32 eV higher at Cu2.", "The supercell's net moment is 22.0 μB with the vacancy at rest, and 21.7 at the saddle. Each was started from one pattern of spins, and other states of the spins or orbitals, which weren't searched, could shift the barrier.", "On the potential's vacancy and saddle, r²SCAN found forces of 0.07 eV/Å (rms). Relaxing them in r²SCAN moved atoms by up to 0.06 Å. That took 1 step for the vacancy and 1 step for the saddle.", "Of 2 candidate hops, the potential has a finished band for 1. Those with no finished band include one from Cu2 to Cu2, of 2.64 Å along ⟨110⟩, whose roughly relaxed middle lies at 1.64 eV.", "In the supercell the potential has 0.65 eV for the saddle that limits its own easiest path, and on the same structures, with no atom moved, a second potential, MACE-MPA-0, has 0.43 eV.", "The remaining notes are on the crystal's structure and ground state.", "DFT often gives a metal weak moments that the real one lacks, so this one's may not be real."]}, "run_times": {"this_property": ["The learned potential PET-OMat, relaxations and nudged elastic bands for a vacancy's hops, then single points of the smaller cell in MACE-MPA-0 (111 atoms, at least 1 path, minima and saddles relaxed again with 223 atoms): 74 s on 16 vCPUs (AMD EPYC).", "The learned potential PET-OMat, finite-difference Hessian to precondition DFT's steps, 2 runs (111 atoms): 82 to 90 s each on 4 vCPUs (Intel Xeon).", "r²SCAN single point, 2 runs (111 atoms, 54 k-points, spin-polarised): 3.8 to 4.1 min each on 16 vCPUs (AMD EPYC).", "r²SCAN single point, 2 runs (111 atoms, 54 k-points, spin-polarised): 6.8 min each on 32 vCPUs (AMD EPYC).", "Together these used 9.9 vCPU-hours."]}}